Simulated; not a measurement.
{"formula": "NiCu6Zn", "space_group": "P4/mmm", "property": "relaxed structure and formation energy", "method": {"name": "r²SCAN", "program": "dft", "known_error": "On alloys and other crystals with few anions or none in our tests, it missed measured formation enthalpies by 0.05 eV per atom and volumes by 1.5% on average. Its competing phases and elements may have used any of our builds. Put on one zero, their energies agreed within 0.13 meV per atom in nine of ten, but about one magnetic run in fifty ended in another state."}, "notes": ["A learned potential took the relaxation's first steps, and DFT finished it. No distortion of lower symmetry was looked for, except any that an order of spins or orbitals brings, so the crystal may be unstable against one.", "The hull is built from a list of measured and predicted phases of these elements, in the same method. Most of those were relaxed by a learned potential and then loosely by DFT, which in a few left the potential's cell as it was.", "In our tests the cohesive energies of 22 transition metals missed by 0.4 eV per atom on average, and a compound carries its elements' errors in proportion.", "The states at the Fermi level are averaged over about 0.1 eV.", "A label such as Cu1 counts that element's sites, in the structure's order.", "The formation energy is relative to ferromagnetic fcc Ni, fcc Cu and hcp Zn.", "Our list of phases has no other structure of this formula, so none was compared."], "structure": {"cell": {"a": 5.075, "c": 3.574}, "sites": [["Ni", "1a", 0, 0, 0], ["Cu", "2f", 0, 0.5, 0], ["Cu", "4k", 0.2464, 0.2464, 0.5], ["Zn", "1c", 0.5, 0.5, 0]], "relaxed_in": "r²SCAN", "before_relaxation": {"source": "a calculated one from the Alexandria database", "space_group": "P4/mmm", "cell": {"a": 5.161, "c": 3.606}, "sites": [["Ni", "1a", 0, 0, 0], ["Cu", "2f", 0, 0.5, 0], ["Cu", "4k", 0.2465, 0.2465, 0.5], ["Zn", "1c", 0.5, 0.5, 0]]}}, "values": {"formation_energy_eV_per_atom": -0.027, "energy_above_hull_meV_per_atom": 37, "cohesive_energy_eV_per_atom": 3.71, "band_gap_eV": 0.0, "states_at_fermi_level_per_eV_per_atom": 0.36, "unenhanced_sommerfeld_coefficient_mJ_per_K2_per_mol_of_atoms": 0.84, "density_g_per_cm3": 9.12, "volume_Å3_per_atom": 11.51, "magnetic_order": "none", "dimensions_of_bonding": 3, "is_polar": false, "nearest_neighbours_Å": {"Cu–Cu": 2.5, "Ni–Cu": 2.51, "Cu–Zn": 2.54}, "neighbours": {"Ni": "12 Cu (8 at 2.51 and 4 at 2.54 Å) [cuboctahedron]", "Cu1": "8 Cu at 2.53 Å, 2 Ni at 2.54 Å and 2 Zn at 2.54 Å [cuboctahedron]", "Cu2": "8 Cu (2 at 2.50, 4 at 2.53 and 2 at 2.57 Å), 2 Ni at 2.51 Å and 2 Zn at 2.55 Å [cuboctahedron]", "Zn": "12 Cu (4 at 2.54 and 8 at 2.55 Å) [cuboctahedron]"}, "shortest_distances_of_other_pairs_Å": {"Ni–Ni": 3.57, "Zn–Zn": 3.57, "Ni–Zn": 3.59}, "lowest_mixture_of_other_formulas": [{"formula": "Cu", "share_of_atoms": 0.75}, {"formula": "NiZn", "space_group": "P4/mmm", "share_of_atoms": 0.25, "formation_energy_eV_per_atom": -0.254, "structure_is_from": "the Materials Project"}], "energy_above_that_mixture_meV_per_atom": 37}, "notes_on_the_results": {"notes": ["No lower state came from starting with parallel or opposed spins."]}, "run_times": {"relaxation_and_ground_state": ["The learned potential PET-OMat, first guess at the structure, which DFT may not use (8 atoms): 9 s on 4 vCPUs (Intel Xeon).", "r²SCAN single point, 10 runs: from 8 s (8 atoms, 360 k-points, light settings) to 29 s (16 atoms, 180 k-points, spin-polarised, light settings) on 4 vCPUs (AMD EPYC), summing to 2.5 min.", "r²SCAN single point, 2 runs (16 atoms, spin-polarised, light settings): 12 s (180 k-points) and 16 s (192 k-points) on 16 vCPUs (AMD EPYC).", "r²SCAN relaxation (8 atoms, 384 k-points, 5 steps): 19 s on 4 vCPUs (AMD EPYC).", "r²SCAN single point with band energies (8 atoms, 448 k-points, bands at 228 k-points): 21 s on 4 vCPUs (AMD EPYC).", "Together these used 21 vCPU-minutes."]}}